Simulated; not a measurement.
{"formula": "TaS2", "space_group": "P6_3/mmc", "property": "dilute substitutional solute", "of": {"solute": "Si"}, "method": {"name": "r²SCAN+rVV10 supercell, relaxed in a fixed cell and corrected for its strain", "program": "dft", "known_error": "In pure non-magnetic metals, plain r²SCAN missed 22 measured heats of solution by 0.13 eV on average and up to 0.5, 32 changes of volume by 0.6 Å³ and up to 3.8, with transition metals' the worst, and 18 bindings with a vacancy by 0.07 eV and up to 0.2, and all three heats at saturation were 0.3 to 0.7 eV too high; no compound was checked; no magnet was checked in this functional."}, "notes": ["One atom of Si took the place of one of Ta or S in a ferromagnetic supercell of 54 atoms that repeats every 10.0 Å, and the atoms were relaxed in the fixed cell. Each of two unlike sites was calculated.", "The values leave out spin–orbit coupling.", "The remaining notes are on the crystal's structure and ground state.", "The magnetic orders were compared without spin–orbit coupling, which is strong on Ta, and can change which is lowest."], "caution": "Some of these results are doubtful; see the notes after them.", "values": {"heat_of_solution_from_its_element_eV": null, "heat_of_solution_at_saturation_eV": null, "change_of_volume_Å3_per_solute_atom": null}, "structure": {"cell": {"a": 3.328, "c": 12.2}, "sites": [["Ta", "2b", 0, 0, 0.25], ["S", "4f", "1/3", "2/3", 0.1226]], "relaxed_in": "r²SCAN+rVV10", "starting_structure": "a measured one from the Crystallography Open Database"}, "ground_state": {"method": "r²SCAN+rVV10", "program": "dft", "energy_above_hull_meV_per_atom": 0, "magnetic_order": "ferromagnetic", "kind_of_order_is_decided_in_this_method": false}, "notes_on_the_results": {"notes": ["With the Si on Ta, a check fails. It changes the moments of atoms over 5.3 Å away by up to 0.4 μB, so the supercell has left the crystal's magnetic state. So the numbers below are only as calculated, and none counts as a value.", "Its heat of solution on Ta is 0.03 eV, counted from Si (space group Fd-3m). That is for the growth of the host that favours the solute most, with a chemical potential, counted from the element at 0 K, of −3.16 eV for Ta, in equilibrium with solid TaS₃ from the Materials Project. The heat would be 2.55 eV on S, in the growth that favours each. So those differences needn't be site preferences. The Si prefers the site of Ta to that of S by 2.81 eV where the host is grown poorest in Ta, and the site of Ta to that of S by 1.94 eV where it is poorest in S. At saturation the heat on Ta is 1.83 eV, with chemical potentials, counted from the elements at 0 K, of −1.22 eV for Si and −2.59 eV for Ta, in equilibrium with solid SiS₂ from the Materials Project. The higher the heat at saturation, the less dissolves.", "With the Si on Ta, relaxing moves the nearest atoms: 6 S by between 0.38 Å inwards and 0.33 Å outwards. The Si ends 0.54 Å off the site, and as nearest neighbours has 5 S at 2.22 to 2.35 Å. By the cell's stress and the host's bulk modulus, each atom of Si would shrink the crystal by 0.4 Å³, or 2% of a mean atom's volume. The Si has next to no moment. It changes the crystal's net moment by −4.53 μB.", "On S the Si would change the volume by +7.1 Å³, and has 1 S at 2.41 Å and 3 Ta at 2.52 Å.", "No site between the atoms was calculated. Each cell was relaxed again after the Si had been pushed 0.3 Å off its place, so that no symmetry could hold it. That lowered the cell's energy by 0.24 eV for the lone Si on Ta, and the results above are for that form. A lower form may still have been missed. Zero-point motion and the entropy of vibrations are left out.", "The remaining notes are on the crystal's structure and ground state.", "The magnetic order is undecided, since the lowest states are too close to rank with confidence. DFT often gives a metal weak moments that the real one lacks, so this one's may not be real.", "Spin–orbit coupling takes the ground state's largest spin moment from 0.31 to 0.17 μB."]}, "run_times": {"this_property": ["Choice of a supercell: 3 s on 16 vCPUs (AMD EPYC).", "r²SCAN+rVV10 single point, 6 runs (spin-polarised): from 6 s (6 atoms, 1,620 k-points) to 8.9 min (54 atoms, 180 k-points) on 16 vCPUs (AMD EPYC), summing to 14 min.", "r²SCAN+rVV10 relaxation in a fixed cell, 7 runs (54 atoms, 3×3×3 k-mesh, spin-polarised): from 96 s (6 steps) to 3.8 min (10 steps) on 16 vCPUs (AMD EPYC), summing to 18 min.", "Together these used 8.7 vCPU-hours.", "Its runs, timed or not, include those on the perfect crystal, but not any shared ones behind its elements' energies and its competing phases."]}}